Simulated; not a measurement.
{"formula": "La5Pd2Au5", "space_group": "C2/m", "property": "Mössbauer parameters", "of": {"nucleus": "197Au"}, "method": {"name": "r²SCAN", "program": "dft", "known_error": "Those of linear gold(I) were 11 to 38% too small, and those of square-planar gold(III) up to 1.9 mm/s off, most of all where the measured one is near zero."}, "notes": ["Spin–orbit coupling is left out, which can move the gradients at and beside Au. In our tests it moved some heavy elements' by next to nothing, and Bi's in Bi₂Se₃ by over half.", "The line was fitted to shifts from −1.47 to +2.45 mm/s, so one outside that range may be further off."], "values": {"sites": {"Au1": {"isomer_shift_mm_per_s": null, "quadrupole_splitting_mm_per_s": -1.82, "Vzz_1e21_V_per_m2": -17.2, "asymmetry": 0.08, "Vzz_axis": "at 15° to its shortest bond (to Au)"}, "Au2": {"isomer_shift_mm_per_s": null, "quadrupole_splitting_mm_per_s": 3.3, "Vzz_1e21_V_per_m2": 29.1, "asymmetry": 0.66, "Vzz_axis": "at 89° to its shortest bond (to Pd)"}, "Au3": {"isomer_shift_mm_per_s": null, "quadrupole_splitting_mm_per_s": -2.87, "Vzz_1e21_V_per_m2": -27.1, "asymmetry": 0.05, "Vzz_axis": "towards a neighbouring Pd"}}}, "structure": {"cell": {"a": 16.981, "b": 4.143, "c": 11.931, "beta": 132.79}, "sites": [["La", "2a", 0, 0, 0], ["La", "4i", 0.0997, 0, 0.4044], ["La", "4i", 0.1959, 0, 0.8128], ["Pd", "4i", 0.372, 0, 0.7481], ["Au", "2d", 0, 0.5, 0.5], ["Au", "4i", 0.2646, 0, 0.3339], ["Au", "4i", 0.4197, 0, 0.1371]], "relaxed_in": "r²SCAN", "starting_structure": "a calculated one from the Alexandria database"}, "ground_state": {"method": "r²SCAN", "program": "dft", "energy_above_hull_meV_per_atom": 21, "magnetic_order": "none"}, "notes_on_the_results": {"notes": ["The parameters are for atoms at rest. Velocities are for the γ ray of 77.3 keV. The splitting has the sign of eQVzz, for the ground level's tabulated quadrupole moment Q of +547 mb (Stone, IAEA, INDC(NDS)-0833, 2021). A site's number counts its element's sites in the structure's order.", "At Au1 the isomer shift comes out as +4.88 mm/s.", "At Au2 the isomer shift comes out as +6.90 mm/s.", "At Au3 the isomer shift comes out as +7.03 mm/s.", "By Löwdin's projections in the DFT code, Au1's d orbitals hold 9.66 electrons, and dxy + dx²−y² − (dxz + dyz)/2 − dz² is 0.00, with z along the axis of Vzz; Au2's d orbitals hold 9.59 electrons, and dxy + dx²−y² − (dxz + dyz)/2 − dz² is +0.01, with z along the axis of Vzz; Au3's d orbitals hold 9.59 electrons, and dxy + dx²−y² − (dxz + dyz)/2 − dz² is +0.03, with z along the axis of Vzz. These counts move charge from anions to cations, so they compare only between sites with like neighbours, and to about 0.03 electron. A positive imbalance makes Vzz more positive, but uneven p orbitals, which aren't counted, often outweigh it.", "The isomer shift is against a source in Pt, from the density at the nucleus by a straight line that is fitted to the measured shifts of 12 sites. It misses those by nearly a fifth of their range, so the shift isn't given as a value."]}, "run_times": {"this_property": ["r²SCAN single point with electric field gradients (12 atoms, 648 k-points): 61 s on 16 vCPUs (Intel Xeon).", "r²SCAN single point with electric field gradients on a coarser k-mesh as a check (12 atoms, 288 k-points): 32 s on 4 vCPUs (AMD EPYC).", "r²SCAN single point (12 atoms, 288 k-points): 26 s on 16 vCPUs (AMD EPYC).", "Together these used 25 vCPU-minutes."]}}